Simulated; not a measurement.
{"material": "amorphous Sn₀.₆Zr₀.₄O₂ on GaP", "family": "amorphous insulators on silicon, germanium and other cubic channels", "design": {"channel": "GaP", "host": "Sn", "guest": "Zr", "share": 0.4, "nitrogen": 0}, "what": "one periodic stack of amorphous Sn₀.₆Zr₀.₄O₂ and GaP(001), with two interfaces", "formula": "Ga48Sn24Zr16O92P40", "method": "A stack is periodic, with two abrupt interfaces on GaP(001), and has no native oxide, interlayer, hydrogen or fixed charge. Both of the channel's faces end in Ga. The insulator has just enough extra anions to take the electrons of the faces' cut bonds. The insulator was melted and quenched between the faces by the learned potential PET-MAD, with every mass set to 25 u, under restraints that keep the channel whole, its back bonds free of anions, the anions apart and the film unpolarised. Then r²SCAN relaxed it for up to about eight steps at one k-point, with the channel's inner planes held, and lined up the two sides by the potentials at their atoms. The insulator's edges are medians over 6 cells of the glass alone, which PET-MAD quenched and r²SCAN relaxed. They are from PBE0 with 1/ε∞ of exact exchange, in one snapshot of PET-MAD's zero-point and 300 K vibrations. The channel's edges are HSE06's at r²SCAN's lattice, with the valence edge raised as spin–orbit coupling raises r²SCAN's. The code is our DFT code, but for the channel's lattice and spin–orbit shift and the glass's ε∞, which are VASP's.", "check_against_measurements": {"summary": "This method failed its check, against internal photoemission from one group on 12 channels and photoemission from seven groups on silicon. Between channels, a change in the insulator's conduction edge over the channel's valence edge was 0.68 eV off (root mean square), where 0.5 was allowed and predicting no change gives 0.70. A change of insulator was 0.69 eV off for electrons, against 0.64, and 0.87 for holes, against 0.92. Without silica, both were about twice as far off as predicting no change. Against internal photoemission, the conduction edges of insulators other than silica lay 0.5 eV too low on silicon, on average, and 0.5 eV too high on germanium. Barriers for holes were 0.7 eV too high on average, and Al₂O₃'s and HfO₂'s on silicon 0.9 to 2.3 eV too high. Nine of the alloy channels weren't compared, SiGe among them. The channel's gap, which the barrier for electrons subtracts, is unchecked, as are the density, the permittivity and the bonds.", "properties": {}}, "caveats": ["The potential feels no long-range field, and it sets where the ions near the interface end up, and so the interface's dipole. Melting eight pairs again in r²SCAN moved their mean barriers by up to 0.7 eV, and the standard errors leave that out.", "A stack has a gap if r²SCAN gives it over 0.3 eV at its one k-point. The others are averaged in, and the mean is unsound if they are the majority.", "By our own rule, a cell is partly crystallised if its cations' strongest Bragg peak is over half a perfect crystal's. Glassy ones have 0.15 to 0.4 of it, and some lie between.", "The hybrid's gaps of these glasses can miss those of real films by about 2 eV either way. Silica's is 9.9 eV against a measured 8.9 (Afanas'ev and Stesmans, 2000)."], "this_stack": {"electron_barrier_ev": -0.555, "hole_barrier_ev": 2.591, "r2scan_gap_at_one_k_point_ev": 0.967}, "mean_of_all_stacks": {"electron_barrier_ev": -0.644, "hole_barrier_ev": 2.68, "percent_with_a_gap": 90.0}, "partly_crystallised": false, "strongest_bragg_peak_of_the_cations": 0.31, "mean_atom_of_the_channel_faces": {"bonds_to_insulator_anions": 2.125, "bonds_to_insulator_cations": 0.0, "bonds_along_the_face": 0.0, "share_with_under_four_bonds": 0.0}, "largest_force_left_ev_angstrom": 0.113, "quench_ps": 14.1, "structure_from_learned_potential": {"lattice_angstrom": [[10.9, 0.0, 0.0], [0.0, 10.9, 0.0], [0.0, 0.0, 30.394]], "sites_fractional": [["Ga", 0.0122, 0.0112, 0.4438], ["Ga", 0.239, 0.2201, 0.4406], ["Ga", 0.995, 0.469, 0.4558], ["Ga", 0.2823, 0.7957, 0.4517], ["Ga", 0.5186, 0.0132, 0.4383], ["Ga", 0.7289, 0.2628, 0.4593], ["Ga", 0.5253, 0.5096, 0.4535], ["Ga", 0.7259, 0.7185, 0.4557], ["P", 0.1213, 0.3669, 0.4034], ["P", 0.3817, 0.1269, 0.3949], ["P", 0.1278, 0.8718, 0.4023], ["P", 0.3815, 0.6331, 0.4114], ["P", 0.6291, 0.3809, 0.4038], ["P", 0.8676, 0.1358, 0.4085], ["P", 0.6349, 0.8652, 0.4032], ["P", 0.8838, 0.6227, 0.4113], ["Ga", 0.9942, 0.2467, 0.3588], ["Ga", 0.2489, 0.9981, 0.3568], ["Ga", 0.9988, 0.7463, 0.3607], ["Ga", 0.2522, 0.5031, 0.3625], ["Ga", 0.5067, 0.259, 0.3572], ["Ga", 0.7547, 0.0018, 0.3607], ["Ga", 0.4998, 0.751, 0.3596], ["Ga", 0.7574, 0.5049, 0.3612], ["P", 0.125, 0.125, 0.3138], ["P", 0.375, 0.375, 0.3138], ["P", 0.125, 0.625, 0.3138], ["P", 0.375, 0.875, 0.3138], ["P", 0.625, 0.125, 0.3138], ["P", 0.875, 0.375, 0.3138], ["P", 0.625, 0.625, 0.3138], ["P", 0.875, 0.875, 0.3138], ["Ga", 0.0, 0.0, 0.269], ["Ga", 0.25, 0.25, 0.269], ["Ga", 0.0, 0.5, 0.269], ["Ga", 0.25, 0.75, 0.269], ["Ga", 0.5, 0.0, 0.269], ["Ga", 0.75, 0.25, 0.269], ["Ga", 0.5, 0.5, 0.269], ["Ga", 0.75, 0.75, 0.269], ["P", 0.125, 0.375, 0.2241], ["P", 0.375, 0.125, 0.2241], ["P", 0.125, 0.875, 0.2241], ["P", 0.375, 0.625, 0.2241], ["P", 0.625, 0.375, 0.2241], ["P", 0.875, 0.125, 0.2241], ["P", 0.625, 0.875, 0.2241], ["P", 0.875, 0.625, 0.2241], ["Ga", 0.0, 0.25, 0.1793], ["Ga", 0.25, 0.0, 0.1793], ["Ga", 0.0, 0.75, 0.1793], ["Ga", 0.25, 0.5, 0.1793], ["Ga", 0.5, 0.25, 0.1793], ["Ga", 0.75, 0.0, 0.1793], ["Ga", 0.5, 0.75, 0.1793], ["Ga", 0.75, 0.5, 0.1793], ["P", 0.125, 0.125, 0.1345], ["P", 0.375, 0.375, 0.1345], ["P", 0.125, 0.625, 0.1345], ["P", 0.375, 0.875, 0.1345], ["P", 0.625, 0.125, 0.1345], ["P", 0.875, 0.375, 0.1345], ["P", 0.625, 0.625, 0.1345], ["P", 0.875, 0.875, 0.1345], ["Ga", 0.0041, 0.0014, 0.0878], ["Ga", 0.2532, 0.2445, 0.0885], ["Ga", 0.003, 0.4959, 0.0867], ["Ga", 0.2492, 0.7482, 0.0871], ["Ga", 0.5002, 0.0038, 0.0897], ["Ga", 0.7511, 0.2492, 0.0873], ["Ga", 0.506, 0.4959, 0.0876], ["Ga", 0.7563, 0.7431, 0.0901], ["P", 0.118, 0.3516, 0.0434], ["P", 0.39, 0.1344, 0.0393], ["P", 0.121, 0.8743, 0.0404], ["P", 0.3788, 0.6176, 0.0423], ["P", 0.6381, 0.3789, 0.0387], ["P", 0.8805, 0.1284, 0.0426], ["P", 0.6298, 0.8745, 0.051], ["P", 0.8786, 0.6258, 0.0409], ["Ga", 0.973, 0.2498, 0.9844], ["Ga", 0.2753, 0.9864, 0.0033], ["Ga", 0.9726, 0.7639, 0.9888], ["Ga", 0.2616, 0.4625, 0.0057], ["Ga", 0.5107, 0.2745, 0.9886], ["Ga", 0.7585, 0.9888, 0.0048], ["Ga", 0.5137, 0.7562, 0.0038], ["Ga", 0.7801, 0.4901, 0.9893], ["O", 0.8486, 0.386, 0.7197], ["O", 0.8764, 0.5714, 0.6611], ["O", 0.8632, 0.8023, 0.6524], ["O", 0.2269, 0.7422, 0.7197], ["Zr", 0.5543, 0.5745, 0.6436], ["O", 0.4102, 0.3212, 0.5734], ["Sn", 0.2191, 0.7366, 0.5688], ["O", 0.9219, 0.4528, 0.8798], ["O", 0.1713, 0.383, 0.5834], ["O", 0.6019, 0.9963, 0.8013], ["Sn", 0.3187, 0.3315, 0.6306], ["O", 0.5782, 0.7554, 0.5997], ["O", 0.4443, 0.2711, 0.6757], ["O", 0.865, 0.0125, 0.8152], ["O", 0.971, 0.7781, 0.7327], ["O", 0.1729, 0.5194, 0.8696], ["O", 0.039, 0.7889, 0.5696], ["O", 0.4706, 0.4782, 0.8709], ["O", 0.2618, 0.3885, 0.7905], ["Sn", 0.809, 0.7091, 0.7101], ["O", 0.1611, 0.0273, 0.5631], ["O", 0.692, 0.5007, 0.9374], ["O", 0.4336, 0.4146, 0.4904], ["O", 0.1118, 0.5366, 0.732], ["O", 0.597, 0.12, 0.7284], ["O", 0.2415, 0.0531, 0.8385], ["O", 0.3793, 0.851, 0.9836], ["O", 0.9227, 0.4089, 0.9695], ["Sn", 0.3215, 0.093, 0.8951], ["O", 0.0932, 0.9407, 0.777], ["Sn", 0.5358, 0.8594, 0.6557], ["O", 0.3774, 0.5068, 0.636], ["Sn", 0.7186, 0.7862, 0.5608], ["O", 0.8538, 0.8789, 0.9706], ["O", 0.7643, 0.9725, 0.8979], ["Zr", 0.6431, 0.4029, 0.8883], ["O", 0.5423, 0.3627, 0.7679], ["O", 0.4395, 0.0735, 0.5411], ["O", 0.449, 0.0286, 0.6416], ["O", 0.6494, 0.0896, 0.9758], ["O", 0.8266, 0.9231, 0.5812], ["Sn", 0.8664, 0.9923, 0.6476], ["O", 0.6702, 0.3114, 0.5179], ["O", 0.3528, 0.8904, 0.7837], ["O", 0.7698, 0.6021, 0.7603], ["O", 0.2619, 0.9878, 0.6992], ["O", 0.3886, 0.9288, 0.465], ["Zr", 0.2856, 0.0245, 0.5135], ["O", 0.8375, 0.6407, 0.562], ["Sn", 0.9902, 0.9673, 0.5538], ["Sn", 0.9553, 0.6765, 0.6154], ["Sn", 0.5821, 0.1484, 0.6639], ["O", 0.1535, 0.087, 0.4649], ["O", 0.1071, 0.7135, 0.95], ["Sn", 0.8017, 0.3969, 0.6531], ["O", 0.5335, 0.6967, 0.794], ["O", 0.136, 0.6395, 0.626], ["Zr", 0.7518, 0.7817, 0.9173], ["O", 0.5024, 0.8879, 0.721], ["Sn", 0.3837, 0.3554, 0.7383], ["O", 0.2357, 0.3827, 0.6902], ["Sn", 0.1126, 0.8895, 0.7146], ["Sn", 0.6562, 0.8206, 0.8135], ["Zr", 0.886, 0.3286, 0.8359], ["Sn", 0.7653, 0.4598, 0.541], ["Zr", 0.9415, 0.0517, 0.8811], ["O", 0.3774, 0.3782, 0.9702], ["O", 0.0191, 0.1934, 0.8455], ["Sn", 0.1526, 0.5447, 0.8015], ["O", 0.3131, 0.5988, 0.547], ["Zr", 0.253, 0.0089, 0.6347], ["O", 0.3867, 0.5462, 0.7276], ["Sn", 0.7042, 0.4316, 0.7594], ["Zr", 0.4912, 0.2412, 0.5214], ["Zr", 0.935, 0.8372, 0.8007], ["Zr", 0.1794, 0.2173, 0.806], ["Sn", 0.0344, 0.3673, 0.7258], ["O", 0.8909, 0.6628, 0.9376], ["O", 0.1257, 0.4827, 0.4935], ["O", 0.5856, 0.766, 0.8733], ["O", 0.2813, 0.2676, 0.8818], ["O", 0.9795, 0.1448, 0.9373], ["O", 0.7239, 0.2341, 0.6392], ["O", 0.3622, 0.626, 0.9217], ["O", 0.8639, 0.3979, 0.4855], ["O", 0.3034, 0.2285, 0.498], ["O", 0.6238, 0.7467, 0.9594], ["O", 0.8882, 0.3878, 0.5874], ["Sn", 0.0239, 0.5384, 0.9217], ["O", 0.2356, 0.9923, 0.9416], ["O", 0.5894, 0.145, 0.4681], ["O", 0.8101, 0.7707, 0.8467], ["O", 0.8658, 0.0557, 0.7085], ["O", 0.0614, 0.9488, 0.6531], ["O", 0.6422, 0.7138, 0.6821], ["O", 0.6586, 0.4944, 0.5951], ["O", 0.988, 0.3299, 0.6618], ["O", 0.4896, 0.0383, 0.8891], ["O", 0.3199, 0.8209, 0.8762], ["O", 0.3041, 0.6671, 0.8064], ["Zr", 0.4082, 0.7326, 0.7442], ["O", 0.3074, 0.8574, 0.6029], ["Sn", 0.2703, 0.7823, 0.9371], ["O", 0.755, 0.2329, 0.8806], ["Zr", 0.7647, 0.0761, 0.7628], ["O", 0.0736, 0.7109, 0.8147], ["O", 0.4174, 0.7134, 0.6693], ["O", 0.2243, 0.8275, 0.5089], ["O", 0.042, 0.9088, 0.8629], ["O", 0.6555, 0.5804, 0.4856], ["Sn", 0.4542, 0.031, 0.7603], ["Sn", 0.0378, 0.271, 0.6039], ["Sn", 0.3125, 0.4375, 0.9081], ["O", 0.0958, 0.21, 0.7495], ["O", 0.2007, 0.1877, 0.6282], ["O", 0.7212, 0.4399, 0.8292], ["O", 0.7039, 0.8289, 0.4999], ["O", 0.171, 0.466, 0.952], ["O", 0.936, 0.9649, 0.4939], ["O", 0.5518, 0.269, 0.9278], ["Sn", 0.6439, 0.1084, 0.9116], ["O", 0.7671, 0.8521, 0.7601], ["O", 0.9453, 0.112, 0.5971], ["Zr", 0.2469, 0.5847, 0.6817], ["O", 0.0192, 0.4065, 0.7959], ["Zr", 0.4369, 0.6655, 0.8572], ["O", 0.644, 0.4619, 0.6848], ["Zr", 0.2057, 0.8572, 0.8236], ["Zr", 0.27, 0.4343, 0.5273], ["O", 0.677, 0.9858, 0.6497], ["O", 0.3508, 0.1798, 0.7672], ["O", 0.7888, 0.2483, 0.7829]]}, "structure_after_r2scan": {"lattice_angstrom": [[10.9, 0.0, 0.0], [0.0, 10.9, 0.0], [0.0, 0.0, 30.394]], "sites_fractional": [["Ga", 0.0086, 0.01, 0.4441], ["Ga", 0.2336, 0.2219, 0.4414], ["Ga", 0.9914, 0.472, 0.4562], ["Ga", 0.2796, 0.7961, 0.4527], ["Ga", 0.5139, 0.0132, 0.4401], ["Ga", 0.7239, 0.2611, 0.4604], ["Ga", 0.523, 0.5108, 0.4547], ["Ga", 0.7224, 0.7197, 0.4558], ["P", 0.1181, 0.3687, 0.4042], ["P", 0.3785, 0.1284, 0.3963], ["P", 0.1265, 0.8718, 0.4029], ["P", 0.3806, 0.6342, 0.4124], ["P", 0.6263, 0.3808, 0.405], ["P", 0.8646, 0.1358, 0.4094], ["P", 0.6316, 0.8664, 0.4041], ["P", 0.8812, 0.6244, 0.4121], ["Ga", 0.9934, 0.2463, 0.3591], ["Ga", 0.2484, 0.9981, 0.3571], ["Ga", 0.9981, 0.7461, 0.3605], ["Ga", 0.2514, 0.5026, 0.3625], ["Ga", 0.5054, 0.258, 0.3574], ["Ga", 0.7532, 0.0013, 0.3607], ["Ga", 0.4989, 0.7505, 0.3596], ["Ga", 0.7559, 0.504, 0.3615], ["P", 0.125, 0.125, 0.3138], ["P", 0.375, 0.375, 0.3138], ["P", 0.125, 0.625, 0.3138], ["P", 0.375, 0.875, 0.3138], ["P", 0.625, 0.125, 0.3138], ["P", 0.875, 0.375, 0.3138], ["P", 0.625, 0.625, 0.3138], ["P", 0.875, 0.875, 0.3138], ["Ga", 0.0, 0.0, 0.269], ["Ga", 0.25, 0.25, 0.269], ["Ga", 0.0, 0.5, 0.269], ["Ga", 0.25, 0.75, 0.269], ["Ga", 0.5, 0.0, 0.269], ["Ga", 0.75, 0.25, 0.269], ["Ga", 0.5, 0.5, 0.269], ["Ga", 0.75, 0.75, 0.269], ["P", 0.125, 0.375, 0.2241], ["P", 0.375, 0.125, 0.2241], ["P", 0.125, 0.875, 0.2241], ["P", 0.375, 0.625, 0.2241], ["P", 0.625, 0.375, 0.2241], ["P", 0.875, 0.125, 0.2241], ["P", 0.625, 0.875, 0.2241], ["P", 0.875, 0.625, 0.2241], ["Ga", 0.0, 0.25, 0.1793], ["Ga", 0.25, 0.0, 0.1793], ["Ga", 0.0, 0.75, 0.1793], ["Ga", 0.25, 0.5, 0.1793], ["Ga", 0.5, 0.25, 0.1793], ["Ga", 0.75, 0.0, 0.1793], ["Ga", 0.5, 0.75, 0.1793], ["Ga", 0.75, 0.5, 0.1793], ["P", 0.125, 0.125, 0.1345], ["P", 0.375, 0.375, 0.1345], ["P", 0.125, 0.625, 0.1345], ["P", 0.375, 0.875, 0.1345], ["P", 0.625, 0.125, 0.1345], ["P", 0.875, 0.375, 0.1345], ["P", 0.625, 0.625, 0.1345], ["P", 0.875, 0.875, 0.1345], ["Ga", 0.002, 0.0025, 0.0885], ["Ga", 0.2512, 0.2458, 0.0887], ["Ga", 0.0002, 0.4974, 0.0871], ["Ga", 0.2472, 0.75, 0.0875], ["Ga", 0.4991, 0.0045, 0.0898], ["Ga", 0.749, 0.2497, 0.0878], ["Ga", 0.5034, 0.4974, 0.088], ["Ga", 0.7542, 0.7447, 0.0903], ["P", 0.1123, 0.3507, 0.0438], ["P", 0.3867, 0.1354, 0.0394], ["P", 0.1169, 0.8749, 0.0411], ["P", 0.3742, 0.618, 0.0427], ["P", 0.6324, 0.3784, 0.0393], ["P", 0.877, 0.1279, 0.0432], ["P", 0.6263, 0.874, 0.0507], ["P", 0.8745, 0.626, 0.0408], ["Ga", 0.968, 0.2496, 0.9856], ["Ga", 0.2707, 0.9873, 0.0043], ["Ga", 0.9681, 0.7653, 0.9895], ["Ga", 0.2538, 0.4657, 0.0067], ["Ga", 0.4997, 0.2778, 0.9895], ["Ga", 0.7551, 0.9886, 0.0051], ["Ga", 0.507, 0.7562, 0.0043], ["Ga", 0.7709, 0.4891, 0.9907], ["O", 0.8345, 0.3826, 0.7188], ["O", 0.8667, 0.5702, 0.6614], ["O", 0.8594, 0.8019, 0.6538], ["O", 0.2157, 0.7411, 0.7193], ["Zr", 0.5444, 0.5721, 0.6441], ["O", 0.4052, 0.3235, 0.5747], ["Sn", 0.2102, 0.7366, 0.5689], ["O", 0.9089, 0.4462, 0.8814], ["O", 0.1629, 0.3812, 0.5833], ["O", 0.5861, 0.9955, 0.8005], ["Sn", 0.309, 0.3294, 0.6306], ["O", 0.5669, 0.7554, 0.5995], ["O", 0.4325, 0.2671, 0.6761], ["O", 0.8516, 0.0118, 0.8152], ["O", 0.9602, 0.7786, 0.7344], ["O", 0.1567, 0.516, 0.8706], ["O", 0.0302, 0.7878, 0.5707], ["O", 0.4578, 0.4802, 0.8724], ["O", 0.2464, 0.3863, 0.7912], ["Sn", 0.8001, 0.7074, 0.7105], ["O", 0.1545, 0.0206, 0.5648], ["O", 0.6828, 0.4973, 0.9384], ["O", 0.4296, 0.4177, 0.4921], ["O", 0.0995, 0.5358, 0.7321], ["O", 0.5822, 0.1162, 0.7278], ["O", 0.2311, 0.0541, 0.8396], ["O", 0.3713, 0.8505, 0.9845], ["O", 0.9146, 0.4088, 0.971], ["Sn", 0.3121, 0.0956, 0.8957], ["O", 0.0823, 0.9412, 0.7781], ["Sn", 0.5253, 0.8561, 0.6561], ["O", 0.3672, 0.5041, 0.6378], ["Sn", 0.7071, 0.7862, 0.5604], ["O", 0.8484, 0.8779, 0.9704], ["O", 0.7543, 0.9728, 0.8986], ["Zr", 0.6316, 0.4028, 0.8892], ["O", 0.5279, 0.3634, 0.7686], ["O", 0.4266, 0.0772, 0.5437], ["O", 0.4378, 0.024, 0.6427], ["O", 0.6458, 0.0897, 0.9764], ["O", 0.8185, 0.92, 0.5819], ["Sn", 0.8565, 0.9912, 0.6477], ["O", 0.6642, 0.3122, 0.5191], ["O", 0.3397, 0.8882, 0.7843], ["O", 0.7587, 0.5983, 0.7597], ["O", 0.2529, 0.9895, 0.7012], ["O", 0.3841, 0.9292, 0.4676], ["Zr", 0.2767, 0.0263, 0.5136], ["O", 0.8267, 0.641, 0.5631], ["Sn", 0.9821, 0.9653, 0.5539], ["Sn", 0.9452, 0.6756, 0.6156], ["Sn", 0.5707, 0.1458, 0.6633], ["O", 0.1456, 0.0908, 0.4666], ["O", 0.0986, 0.7161, 0.9507], ["Sn", 0.7884, 0.3979, 0.6516], ["O", 0.5211, 0.6963, 0.795], ["O", 0.1239, 0.6352, 0.6265], ["Zr", 0.7444, 0.7807, 0.9181], ["O", 0.491, 0.8826, 0.7214], ["Sn", 0.3697, 0.3541, 0.7388], ["O", 0.2245, 0.3811, 0.6904], ["Sn", 0.1032, 0.8892, 0.7159], ["Sn", 0.6425, 0.8217, 0.8142], ["Zr", 0.8725, 0.3288, 0.8355], ["Sn", 0.7584, 0.4613, 0.5402], ["Zr", 0.93, 0.0532, 0.8823], ["O", 0.3688, 0.3829, 0.9709], ["O", 0.0061, 0.1935, 0.8452], ["Sn", 0.1386, 0.544, 0.8025], ["O", 0.3084, 0.5989, 0.5501], ["Zr", 0.2422, 0.0078, 0.636], ["O", 0.3711, 0.5441, 0.7294], ["Sn", 0.6917, 0.4284, 0.7592], ["Zr", 0.484, 0.2422, 0.5219], ["Zr", 0.9219, 0.8371, 0.8015], ["Zr", 0.1659, 0.2145, 0.806], ["Sn", 0.0199, 0.3678, 0.7254], ["O", 0.8824, 0.6612, 0.937], ["O", 0.1206, 0.49, 0.4949], ["O", 0.5741, 0.7663, 0.874], ["O", 0.2688, 0.2692, 0.8836], ["O", 0.972, 0.1448, 0.938], ["O", 0.7135, 0.2323, 0.6403], ["O", 0.3482, 0.6283, 0.9221], ["O", 0.8615, 0.3992, 0.4867], ["O", 0.2959, 0.2322, 0.4993], ["O", 0.6173, 0.7443, 0.9598], ["O", 0.8795, 0.3856, 0.587], ["Sn", 0.011, 0.5336, 0.9229], ["O", 0.2294, 0.9945, 0.9425], ["O", 0.585, 0.1435, 0.4709], ["O", 0.7973, 0.7698, 0.8469], ["O", 0.8505, 0.0534, 0.7088], ["O", 0.0517, 0.9521, 0.6555], ["O", 0.6363, 0.7127, 0.6807], ["O", 0.6572, 0.4891, 0.5978], ["O", 0.9765, 0.3284, 0.6616], ["O", 0.4795, 0.0399, 0.89], ["O", 0.3094, 0.8225, 0.8769], ["O", 0.2901, 0.6654, 0.8076], ["Zr", 0.3955, 0.7287, 0.7454], ["O", 0.2921, 0.8492, 0.6084], ["Sn", 0.2601, 0.7859, 0.9382], ["O", 0.7432, 0.232, 0.8808], ["Zr", 0.7495, 0.0744, 0.7631], ["O", 0.0609, 0.7107, 0.8165], ["O", 0.4108, 0.7078, 0.671], ["O", 0.2196, 0.8272, 0.5103], ["O", 0.0311, 0.9109, 0.8637], ["O", 0.6543, 0.5803, 0.4882], ["Sn", 0.4372, 0.0279, 0.7584], ["Sn", 0.0279, 0.2714, 0.6037], ["Sn", 0.2995, 0.4395, 0.9091], ["O", 0.0788, 0.2108, 0.7503], ["O", 0.1895, 0.1869, 0.6288], ["O", 0.7085, 0.4394, 0.8293], ["O", 0.6923, 0.8299, 0.5001], ["O", 0.1596, 0.4672, 0.9534], ["O", 0.9322, 0.9586, 0.4939], ["O", 0.5418, 0.2691, 0.9288], ["Sn", 0.6339, 0.1085, 0.9128], ["O", 0.7537, 0.8488, 0.7608], ["O", 0.9375, 0.1104, 0.5975], ["Zr", 0.2343, 0.5825, 0.6817], ["O", 0.0015, 0.4114, 0.7956], ["Zr", 0.425, 0.6664, 0.8584], ["O", 0.6306, 0.4596, 0.6857], ["Zr", 0.1928, 0.8571, 0.825], ["Zr", 0.2644, 0.4367, 0.5275], ["O", 0.6666, 0.9833, 0.6497], ["O", 0.3379, 0.1792, 0.7674], ["O", 0.7723, 0.247, 0.7829]]}, "definitions": "The barrier for holes is the channel's valence edge less the insulator's, and that for electrons is the insulator's conduction edge less the channel's. By our own rule, the glass's valence edge passes over one filled level for every 20 anions, which in oxides usually puts it 0.2 to 0.7 eV under the highest, and with nitrogen can put it further. Its conduction edge passes over up to as many empty levels that are spread over fewer than ten atoms.", "run_times": ["r²SCAN and HSE06 on the channel's crystal in our DFT code (8 atoms): 15 s on 16 vCPUs (AMD EPYC).", "melt, quench and vibrations of the glass with PET-MAD, 6 runs (105 atoms): 2,007 to 2,516 s each on 4 vCPUs (AMD EPYC).", "r²SCAN relaxation of the glass in our DFT code, 6 runs (105 atoms): 172 to 466 s each on 16 vCPUs (AMD EPYC, Intel Xeon).", "levels of the glass in our DFT code, once with HSE06 and twice with dielectric-dependent PBE0, 6 runs (105 atoms): 337 to 797 s each on 16 vCPUs (AMD EPYC, Intel Xeon).", "melt and quench of the insulator on the channel with PET-MAD, 10 runs (220 atoms): 513 to 1,322 s each on 16 vCPUs (AMD EPYC, Intel Xeon).", "r²SCAN relaxation of the stack in our DFT code, 10 runs (220 atoms): 139 to 476 s each on 16 vCPUs (Intel Xeon)."]}